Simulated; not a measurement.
{"formula": "Cs3PbNp3S8", "space_group": "R-3m", "property": "relaxed structure and formation energy", "method": {"name": "r²SCAN+rVV10", "program": "dft", "known_error": "On compounds of Pa to Cm in our tests, with or without rVV10, it missed over 50 measured formation enthalpies by 0.07 to 0.08 eV per atom and 147 volumes by 2.2% on average."}, "notes": ["A learned potential took the relaxation's first steps, and DFT finished it. No distortion of lower symmetry was looked for, except any that an order of spins or orbitals brings, so the crystal may be unstable against one.", "The values with spin–orbit coupling rest on a further run, with no atom moved and the spins started along c. All the others leave it out. With Pa to Cm we haven't tested the coupling's effect on the formation energy against measurement, and it can differ much between functionals and between programs.", "The hull is built from a list of measured and predicted phases of these elements, in the same method. Most of those were relaxed by a learned potential and then loosely by DFT, which in a few left the potential's cell as it was.", "In our tests the cohesive energies of Th to Cm missed by up to 1 eV per atom.", "Without spin–orbit coupling, which lowers free atoms of Tl, Pb, Bi and Po, the cohesive energy is too high.", "A label such as S1 counts that element's sites, in the structure's order.", "The formation energy is relative to bcc Cs, fcc Pb, α-Np and orthorhombic S₈.", "Our list of phases has no other structure of this formula, so none was compared.", "A partly filled 5f shell has several states in r²SCAN, and a calculation can end in one that is up to 0.1 eV per atom above the lowest, with another gap and another ranking of the magnetic orders.", "The moments on neptunium are the spins alone, without the orbital moment, which opposes the spin and is usually as large or larger. The real moments on neptunium, and their order, may be quite different, or they may vanish.", "Neptunium has no stable isotope, so this crystal is radioactive.", "Its two gaps alone don't show whether spin–orbit coupling has inverted the bands.", "r²SCAN+rVV10 can give a metal moments that are too large, or that the real one lacks, and can choose the wrong order."], "caution": "Some of these results are doubtful; see the notes after them.", "structure": {"cell": {"a": 8.255, "c": 23.995}, "sites": [["Cs", "9d", 0.5, 0, 0.5], ["Pb", "3a", 0, 0, 0], ["Np", "9e", 0.5, 0, 0], ["S", "6c", 0, 0, 0.2723], ["S", "18h", 0.1551, 0.8449, 0.6058]], "relaxed_in": "r²SCAN+rVV10", "before_relaxation": {"source": "a calculated one from the Alexandria database", "space_group": "R-3m", "cell": {"a": 8.281, "c": 24.148}, "sites": [["Cs", "9d", 0.5, 0, 0.5], ["Pb", "3a", 0, 0, 0], ["Np", "9e", 0.5, 0, 0], ["S", "6c", 0, 0, 0.2741], ["S", "18h", 0.1536, 0.8464, 0.6069]]}}, "values": {"formation_energy_eV_per_atom": -1.674, "energy_above_hull_meV_per_atom": 16, "cohesive_energy_eV_per_atom": 4.66, "band_gap_eV": 0.0, "states_at_fermi_level_per_eV_per_atom": 0.3, "unenhanced_sommerfeld_coefficient_mJ_per_K2_per_mol_of_atoms": 0.7, "density_g_per_cm3": 5.54, "volume_Å3_per_atom": 31.47, "magnetic_order": "ferromagnetic", "kind_of_order_is_decided_in_this_method": false, "net_moment_μB_per_formula_unit": 10.0, "formation_energy_with_spin_orbit_eV_per_atom": -1.644, "band_gap_with_spin_orbit_eV": 0.06, "dimensions_of_bonding": 3, "is_polar": false, "nearest_neighbours_Å": {"Np–S": 2.73, "Pb–S": 2.94, "Cs–S": 3.48}, "neighbours": {"Cs": "6 S (2 at 3.48 and 4 at 3.54 Å)", "Pb": "6 S at 2.94 Å [PbS₆ octahedron, angles 83 to 97°]", "Np": "6 S (4 at 2.73 and 2 at 2.80 Å) [NpS₆ octahedron, angles 83 to 97°]", "S1": "3 Np at 2.80 Å and 3 Cs at 3.48 Å", "S2": "2 Np at 2.73 Å, 1 Pb at 2.94 Å and 2 Cs at 3.54 Å"}, "lowest_mixture_of_other_formulas": [{"formula": "Cs3PbNp2S6", "space_group": "C2/m", "share_of_atoms": 0.686, "formation_energy_eV_per_atom": -1.647, "structure_is_from": "Alexandria"}, {"formula": "Np3S5", "space_group": "Pnma", "share_of_atoms": 0.152, "formation_energy_eV_per_atom": -2.07, "structure_is_from": "the Materials Project"}, {"formula": "CsNp2S6", "space_group": "Immm", "share_of_atoms": 0.086, "formation_energy_eV_per_atom": -1.539, "structure_is_by_analogy": true}, {"formula": "Cs2PbNpS4", "space_group": "P2/m", "share_of_atoms": 0.076, "formation_energy_eV_per_atom": -1.488, "structure_is_from": "Alexandria"}], "energy_above_that_mixture_meV_per_atom": 16}, "notes_on_the_results": {"notes": ["The states at the Fermi level are averaged over about 0.1 eV. Its bands overlap so little that this average may be what gives it most of them, so they and the Sommerfeld coefficient are only rough.", "Another state ties with parallel spins, which are shown by convention.", "Through its 6 S, Pb shares edges with 6 Np. Through its 6 S, Np shares edges with 2 Pb and 4 Np. That count leaves out Cs.", "The relaxed crystal is itself among the listed phases, one from Alexandria.", "The magnetic order is undecided, since the lowest states are too close to rank with confidence.", "The gap depends on the order: in r²SCAN+rVV10 and on the same k-points, another state, with opposed spins and no net moment, has a gap of 0.37 eV.", "Any gap is under 0.05 eV, as the valence and conduction bands touch or nearly do. r²SCAN puts the filled 5f levels of neptunium too high and the empty ones too low, which can close a gap, and then makes its magnetic order unreliable."]}, "run_times": {"relaxation_and_ground_state": ["The learned potential PET-OMat, first guess at the structure, which DFT may not use (15 atoms): 10 s on 4 vCPUs (AMD EPYC).", "r²SCAN+rVV10 single point (15 atoms, 25 k-points, spin-polarised): 3.4 min on 4 vCPUs (Intel Xeon).", "r²SCAN+rVV10 single point, 11 runs (spin-polarised): from 49 s (15 atoms, 128 k-points, light settings) to 15 min (60 atoms, 64 k-points, light settings) on 16 vCPUs, summing to 52 min.", "r²SCAN+rVV10 single point, 2 runs (spin-polarised): 5.2 min (30 atoms, 128 k-points) and 50 min (60 atoms, 64 k-points) on 32 vCPUs.", "r²SCAN+rVV10 relaxation, 5 runs (spin-polarised): from 99 s (15 atoms, 108 k-points, 5 steps) to 37 min (60 atoms, 25 k-points, 6 steps) on 16 vCPUs, summing to 62 min.", "r²SCAN+rVV10 relaxation (60 atoms, 64 k-points, spin-polarised, 5 steps): 2.2 h on 32 vCPUs (Intel Xeon).", "r²SCAN+rVV10 single point, with its SCF unconverged (60 atoms, 64 k-points, spin-polarised): 30 min on 16 vCPUs (Intel Xeon).", "r²SCAN+rVV10 relaxation, with its SCF unconverged (60 atoms, 64 k-points, spin-polarised): 24 min on 16 vCPUs (Intel Xeon).", "r²SCAN+rVV10 single point with band energies, 4 runs (15 atoms, 256 k-points, spin-polarised): from 61 s (bands at 25 k-points) to 2.4 min (bands at 15 k-points) on 16 vCPUs, summing to 7.2 min.", "r²SCAN+rVV10 single point with density of states (15 atoms, 50 k-points, 400-point k-mesh for the density of states, spin-polarised): 77 s on 16 vCPUs (Intel Xeon).", "r²SCAN+rVV10+SOC single point with density of states (15 atoms, 50 k-points, 400-point k-mesh for the density of states): 3.2 min on 16 vCPUs (AMD EPYC).", "r²SCAN+rVV10+SOC single point with band energies, 2 runs (15 atoms, 50 k-points): 2.2 min (bands at 13 k-points) and 4.9 min (with a search for the band edges over many further k-points) on 16 vCPUs (AMD EPYC).", "Together these used 151 vCPU-hours."]}}